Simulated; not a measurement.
{"formula": "Zr3SnO8", "space_group": "I-42m", "property": "large polarons", "method": {"name": "r²SCAN, by Fröhlich's model and Feynman's solution of it, from the band masses, the Born charges and the vibrations at Γ", "program": "dft", "known_error": "In our tests on six simple semiconductors and halides, the electrons' coupling lay within 20% of the value that follows from measurements in five (listed by Devreese, arXiv:cond-mat/0004497) and was half of it in CuCl (whose measured phonon we took from memory), and holes, edges of d or f bands and compounds of Pb, Bi or Po weren't tested."}, "notes": ["Spin–orbit coupling is left out. Where an edge is made of the levels of Sn, other than s levels, it can change that carrier's mass severalfold, and the other values change with the mass.", "Masses are in electron masses, at the polar phonons' energy from each band edge, and α is the Fröhlich coupling. The model leaves out short-range forces, which can trap a carrier whatever its α.", "Here k is in the reciprocal vectors of the cell that is given.", "The remaining notes are on the crystal's structure and ground state.", "The gap in r²SCAN is typically 20 to 30% too narrow, by our tests."], "caution": "Some of these results are doubtful; see the notes after them.", "values": {"electron_frohlich_coupling": 3.14, "electron_polaron_binding_meV": 193, "electron_polaron_mass_m_e": 2.5, "hole_frohlich_coupling": 4.16, "hole_polaron_binding_meV": 257, "hole_polaron_mass_m_e": 6.3, "mean_longitudinal_polar_phonon_meV": 58}, "structure": {"cell": {"a": 5.094, "c": 10.541}, "sites": [["Zr", "2a", 0, 0, 0], ["Zr", "4d", 0, 0.5, 0.25], ["Sn", "2b", 0, 0, 0.5], ["O", "8i", 0.2197, 0.2197, 0.1557], ["O", "8i", 0.2358, 0.2358, 0.4041]], "relaxed_in": "r²SCAN", "starting_structure": "a calculated one from the Alexandria database"}, "ground_state": {"method": "r²SCAN", "program": "dft", "energy_above_hull_meV_per_atom": 54, "magnetic_order": "none"}, "notes_on_the_results": {"notes": ["ε∞ is 4.94 and ε₀ is 65.3, and 1/ε∞ − 1/ε₀, as a mean over directions, is 0.187. The longitudinal polar modes that screen most lie between 21 and 92 meV. One mean stands for them only roughly.", "Electrons, at Γ: the conductivity mass is 1.2, and α uses ⟨√m⟩² = 1.1. Summed over the polar modes, α is 3.14, and with a mean phonon of 59 meV the length √(ħ/2mω) is 7.7 Å. The polaron is bound by 193 meV, and its mass is 2.5.", "Holes, at the zone-boundary point k = (0, 0, 1): the conductivity mass is 2.2, and α uses ⟨√m⟩² = 1.9, over 2 bands. Summed over the polar modes, α is 4.16, and with a mean phonon of 58 meV the length √(ħ/2mω) is 5.9 Å. The polaron is bound by 257 meV, and its mass is 6.3. The bands' mixing, which is left out, would make the polaron heavier. By direction and band, the masses run from about 1.2 to 3.8 or more, so one mass stands for them only roughly. So heavy a carrier, with so short a length, may really be a small polaron, which this model doesn't describe. Another valley at Γ, 0.07 eV further from the gap, is left out.", "Each band within 0.12 eV of an edge is calculated out to 0.4 Å⁻¹ from it, and interpolated smoothly between the calculated directions. The conductivity mass is from the carriers' mean squared speed in those bands, by Boltzmann's weights. Their kT is set to two fifths of the phonons' energy, so that a parabolic band's current would be carried at that energy.", "For the coupling and the range of masses, a band is taken as a parabola in each direction, which understates α and the polaron's mass where it flattens further out. Where it doesn't reach the phonons' energy, the parabola is fitted where it comes nearest to that, and is rough. In the coupling, a split-off band counts by its Boltzmann factor at 300 K, or is left out if it's over 0.04 eV away and flat in some direction. A polaron's mass is the conductivity mass times the factor that Feynman's whole solution gives for the ellipsoid that best fits its band.", "In this method a strain lowers the structure's energy, so it is mechanically unstable, and these values are for it undistorted."]}, "run_times": {"this_property": ["r²SCAN DFPT Γ-point phonons, permittivity and Born charges with their ground state (12 atoms, 75 k-points, further k-points of its own for the field's response): 24 s on 16 vCPUs (AMD EPYC).", "r²SCAN single point with band energies, 7 runs (12 atoms, 75 k-points): from 6 s (bands at 9 k-points) to 16 s (bands at 49 k-points) on 4 vCPUs (AMD EPYC), summing to 66 s.", "Together these used 11 vCPU-minutes."]}}